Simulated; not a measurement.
{"formula": "La5InSe8", "space_group": "I-4", "property": "second-order optical susceptibility", "method": {"name": "r²SCAN perturbation theory to third order, for the electrons at low frequency with the ions held, on the structure from r²SCAN+rVV10", "program": "The DFT code, with our own scripts for the figures over directions", "known_error": "In our tests on CdTe, ZnGeP₂, GaAs and ZnO, whose gaps in r²SCAN are under 1.5 eV, the largest entries were 1.2, 1.2, 1.35 and 3.2 times those measured with infrared light (ZnO's by Zu et al., arXiv:2304.14532), and a smaller entry was far rougher."}, "notes": ["The response has local fields but no excitons, and keeps r²SCAN's own gap, which is about 1.1 eV on its k-mesh, though a mesh can miss the band edges.", "d is half of χ⁽²⁾, in Voigt's notation with x, y and z along a, b and c. Symmetry, and Kleinman's at low frequency, gives the entries that aren't listed, and all change sign in the inverted crystal.", "A powder's d is Kurtz and Perry's root mean square over orientations, which ignores phase matching. The largest d is a size, without its sign."], "caution": "The crystal's structure or ground state is in some doubt; see the notes after the results.", "structure": {"cell": {"a": 9.14, "c": 9.047}, "sites": [["La", "2a", 0, 0, 0], ["La", "8g", 0.1323, 0.248, 0.6203], ["In", "2c", 0, 0.5, 0.25], ["Se", "8g", 0.075, 0.3196, 0.9396], ["Se", "8g", 0.0769, 0.1666, 0.2998]], "relaxed_in": "r²SCAN+rVV10", "starting_structure": "a guess, made by putting other elements into another crystal's structure, and relaxing or resizing it with learned potentials"}, "values": {"powder_d_pm_per_V": 15.0, "largest_d_with_pump_and_harmonic_polarised_alike_pm_per_V": 20.5, "light_polarised_for_that_d": "at θ = 55° from z and φ = 35° from x", "d_pm_per_V": {"d14": 16.6, "d31": 6.27}, "refractive_indices_for_light_polarised": {"across c": 3.091, "along c": 3.026}, "miller_ratio_pm_per_V": 0.025}, "ground_state": {"method": "r²SCAN+rVV10", "program": "dft", "energy_above_hull_meV_per_atom": 16, "magnetic_order": "none"}, "notes_on_the_results": {"notes": ["Miller's ratio is the powder's d over the cube of the mean linear susceptibility. The run bounds its own numerical error at 0.02 pm/V in an entry of d.", "The remaining notes are on the crystal's structure and ground state.", "At its size, the gap in r²SCAN+rVV10 is typically 20 to 40% too narrow, by our tests, and can be under half the real one."]}, "run_times": {"this_property": ["r²SCAN DFPT Raman tensors and χ⁽²⁾ with their ground state (14 atoms, 3×3×3 k-mesh, 5×5×5 k-mesh for the density and further k-points of its own for the field's response): 7.4 min on 16 vCPUs (Intel Xeon)."]}}